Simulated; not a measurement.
{"formula": "Ge2SeS3", "space_group": "Cm", "property": "piezoelectric response", "method": {"name": "r²SCAN+rVV10, from the Berry phases and stresses of strained cells, the Born charges and the vibrations at Γ, at 0 K, with the response to a field in r²SCAN", "program": "dft", "known_error": "In our tests of r²SCAN on three crystals like wurtzite, d₃₃ was 2 to 20% from the measured one, and a soft crystal's coefficients, or those whose electrons' and atoms' parts largely cancel, can be much further off."}, "notes": ["The coefficients are the independent ones of one domain, in Voigt's notation, with x along a and y in the plane of a and b. e is for a held strain, and d for a free crystal.", "The remaining notes are on the crystal's structure and ground state.", "The gap in r²SCAN+rVV10 is typically 20 to 30% too narrow, by our tests."], "values": {"largest_longitudinal_e_C_per_m2": null, "largest_longitudinal_d_pC_per_N": null, "largest_shear_d_pC_per_N": null, "size_of_hydrostatic_d_pC_per_N": null, "largest_longitudinal_g_mV_m_per_N": null, "largest_thickness_coupling_k2_percent": null, "largest_shear_thickness_coupling_k2_percent": null, "largest_clamped_film_e31f_C_per_m2": null, "largest_harvesting_figure_GPa": null, "e_C_per_m2": null, "d_pC_per_N": null}, "structure": {"cell": {"a": 10.684, "b": 5.924, "c": 6.087, "beta": 123.72}, "sites": [["Ge", "4b", 0, 0.2481, 0], ["Se", "2a", 0.367, 0, 0.6424], ["S", "2a", 0.1325, 0, 0.9321], ["S", "2a", 0.6237, 0, 0.3258], ["S", "2a", 0.8732, 0, 0.0813]], "relaxed_in": "r²SCAN+rVV10", "starting_structure": "a calculated one from the Open Quantum Materials Database"}, "ground_state": {"method": "r²SCAN+rVV10", "program": "dft", "energy_above_hull_meV_per_atom": 42, "magnetic_order": "none"}, "notes_on_the_results": {"notes": ["No reliable coefficients were found. With the atoms free, the lowest eigenvalue of the elastic constants, which counts a shear's constant twice, is −0.6 GPa, which is within its error of zero, so the calculation can't tell whether the crystal is mechanically stable. The lowest eigenvalue belongs to a strain in the proportions ε₄ = 1, ε₆ = −0.9, with x along a and y in the plane of a and b. What the strained cells gave in r²SCAN+rVV10 follows. Those numbers are for a cell that is held in this shape, and don't count as results. Elastic constants, with the atoms free and no field: C₁₁ = 21.7, C₁₂ = 2.7, C₁₃ = 3.4, C₂₂ = 128, C₂₃ = 2.1, C₃₃ = 19.8, C₄₄ = 1.6, C₅₅ = 3.8, C₆₆ = 2.3, C₁₅ = −3.8, C₂₅ = 3.0, C₃₅ = 4.1 and C₄₆ = 2.2 GPa. Piezoelectric stress coefficients, with x along a and y in the plane of a and b: e₁₁ = −0.01, e₁₂ = 0.00, e₁₃ = 0.02, e₁₅ = 0.02, e₂₄ = 0.02, e₂₆ = 0.00, e₃₁ = 0.01, e₃₂ = 0.01, e₃₃ = 0.01 and e₃₅ = 0.00 C/m²."]}, "run_times": {"this_property": ["r²SCAN+rVV10 finite-difference Γ-point phonons with their ground state (6 atoms, 120 k-points): 56 s on 16 vCPUs (AMD EPYC).", "r²SCAN DFPT permittivity and Born charges with their ground state (6 atoms, 120 k-points, further k-points of its own for the field's response): 11 s on 16 vCPUs (AMD EPYC).", "r²SCAN+rVV10 single point with Berry-phase polarisation, 9 runs (6 atoms, 6×6×6 k-mesh): 48 to 71 s each on 4 vCPUs (AMD EPYC), summing to 9.0 min.", "Together these used 54 vCPU-minutes."]}}